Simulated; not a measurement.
{"formula": "ScBi", "space_group": "P6_3/mmc", "property": "relaxed structure and formation energy", "method": {"name": "r²SCAN+rVV10", "program": "our DFT code"}, "notes": ["A learned potential took the relaxation's first steps, and DFT finished it. No distortion of lower symmetry was looked for, except any that an order of spins or orbitals brings, so the crystal may be unstable against one.", "The values with spin–orbit coupling rest on a further run, with no atom moved. All the others leave it out. In our tests on six compounds, our DFT code and VASP differed by 0.01 eV per atom on average in the coupling's effect on the formation energy.", "The hull is built from a list of measured and predicted phases of these elements, in the same method. Most of those were relaxed by a learned potential and then loosely by DFT, which in a few left the potential's cell as it was.", "In our tests the cohesive energies of 22 transition metals missed by 0.4 eV per atom on average, and a compound carries its elements' errors in proportion.", "Without spin–orbit coupling, which lowers free atoms of Tl, Pb, Bi and Po, the cohesive energy is too high.", "The states at the Fermi level are averaged over about 0.1 eV.", "The formation energy is relative to hcp Sc (ferromagnetic in r²SCAN+rVV10, unlike the real metal; the moments lower that metal by about 40 meV per Sc atom) and rhombohedral Bi."], "structure": {"cell": {"a": 4.232, "c": 7.036}, "sites": [["Sc", "2a", 0, 0, 0], ["Bi", "2c", "1/3", "2/3", 0.25]], "relaxed_in": "r²SCAN+rVV10", "before_relaxation": {"source": "a calculated one from the Alexandria database", "space_group": "P6_3/mmc", "cell": {"a": 4.279, "c": 7.062}, "sites": [["Sc", "2a", 0, 0, 0], ["Bi", "2c", "1/3", "2/3", 0.25]]}}, "values": {"formation_energy_eV_per_atom": -0.864, "energy_above_hull_meV_per_atom": 0, "cohesive_energy_eV_per_atom": 4.24, "band_gap_eV": 0.0, "states_at_fermi_level_per_eV_per_atom": 0.2, "unenhanced_sommerfeld_coefficient_mJ_per_K2_per_mol_of_atoms": 0.47, "density_g_per_cm3": 7.73, "volume_Å3_per_atom": 27.28, "magnetic_order": "none", "formation_energy_with_spin_orbit_eV_per_atom": -0.844, "band_gap_with_spin_orbit_eV": 0.0, "states_at_fermi_level_with_spin_orbit_per_eV_per_atom": 0.21, "dimensions_of_bonding": 3, "is_polar": false, "nearest_neighbours_Å": {"Sc–Bi": 3.01}, "neighbours": {"Sc": "6 Bi at 3.01 Å and 2 Sc at 3.52 Å", "Bi": "6 Sc at 3.01 Å [trigonal prism]"}, "lowest_mixture_of_other_formulas": [{"formula": "Sc4Bi3", "space_group": "I-43d", "share_of_atoms": 0.875, "formation_energy_eV_per_atom": -0.773, "structure_is_from": "OQMD"}, {"formula": "Bi", "share_of_atoms": 0.125}], "energy_above_that_mixture_meV_per_atom": -187}, "notes_on_the_results": {"notes": ["Another structure of this formula, one from the Materials Project in space group Fm-3m, lies 6 meV per atom above the crystal.", "The relaxed crystal is itself among the listed phases, one from our own calculations.", "No lower state came from starting with parallel spins.", "Its electrons could fill whole bands, but these overlap the next by at least 1.15 eV."], "on_the_method": {"known_error": "On compounds with a large volume per atom in our tests, it missed measured formation enthalpies by 0.06 eV per atom and volumes by 1.7% on average. Its competing phases and elements may have used any of our builds. Put on one zero, their energies agreed within 0.13 meV per atom in nine of ten, but about one magnetic run in fifty ended in another state."}}, "run_times": {"relaxation_and_ground_state": ["The learned potential PET-MAD, first guess at the structure, which DFT may not use (4 atoms): 15 s on 4 vCPUs (AMD EPYC).", "Our DFT code, r²SCAN+rVV10 single point, 4 runs (4 atoms): from 6 s (405 k-points, light settings) to 9 s (405 k-points, spin-polarised, light settings) on 4 vCPUs (AMD EPYC), summing to 29 s.", "Our DFT code, r²SCAN+rVV10 relaxation (4 atoms, 486 k-points, 4 steps): 10 s on 4 vCPUs (AMD EPYC).", "Our DFT code, r²SCAN+rVV10 relaxation (4 atoms, 2,560 k-points, 4 steps): 10 s on 16 vCPUs (AMD EPYC).", "Our DFT code, r²SCAN+rVV10 single point with band energies (4 atoms, 486 k-points, bands at 188 k-points): 10 s on 4 vCPUs (AMD EPYC).", "Our DFT code, r²SCAN+rVV10 single point with density of states (4 atoms, 1,568 k-points): 11 s on 4 vCPUs (AMD EPYC).", "Our DFT code, r²SCAN+rVV10+SOC single point with density of states (4 atoms, 1,568 k-points): 19 s on 16 vCPUs (AMD EPYC).", "Together these used 13 vCPU-minutes."]}}